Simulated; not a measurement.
{"material": "amorphous SiO₂/largely crystalline HfO₂ with an oxide layer of 75% B and 25% P", "family": "dipole layers between amorphous silica and largely crystalline hafnia", "design": {"dopant": "P", "codopant": "B", "share": 75}, "added_cations_1e14_per_cm2": {"B": 5.44, "P": 1.81}, "method": "Learned potentials made this structure. NEP89 quenched the two films, and PET-MAD relaxed them, and then, with every mass set to 25 u, melted the middle of the stack at 5000 K, held it at 3200 K for 4.5 ps, cooled it to 1400 K in 9 ps and then to 100 K, and relaxed it. r²SCAN at 500 eV (PAW, Γ point, dipole correction) then relaxed it for up to 12 steps, towards 0.12 eV/Å. Atoms tagged 0 stayed where the potentials put them, and those tagged 2 moved as one body. The undoped stacks' and crystalline oxides' values were calculated beforehand in the DFT code, with the same PAW files. A threshold shift is the vacuum step of a blank, which is the same stack with a layer of HfO₂, less this stack's. In trials with P alone, no chain of bonds joined the silica to the hafnia in 3 of 16 cells. The shift of such a cell is that of two separate faces with the oxide between them, and not of a bonded gate stack.", "check_against_measurements": "This method missed its check: for six elements, differences between mean shifts were 0.32 V off, where 0.25 was allowed and predicting no change gives 0.44. That supports a large change's direction, and not its size. The other quantities are unchecked. No measured shift was compared for B. No measured shift was compared for P.", "limits": "There is no silicon channel, gate metal or fixed charge, and the layer was put at the interface by hand. The potentials have no explicit long-range electrostatics. PET-MAD's energies favour large dipoles more than r²SCAN's do, so it probably exaggerates differences between layers. The slab's free faces can set its gap. The melt's height is fixed by an assumed volume for each oxide, which the added thickness mostly repeats.", "note": "This is one small glass. Its step scatters from glass to glass by 0.6 to 1.2 V, depending on the layer, so only the mean of many is a prediction. A state's shares are as the DFT code divides it among the atoms, and another division would give other shares.", "zero_of_the_shifts": "The blank only adds HfO₂ to HfO₂, which should shift nothing, yet its vacuum step lies 0.26 ± 0.05 V from that of the stack with no layer, for an unknown cause. So the zero of these shifts is unsure by about that much, and those from the blank were mostly more negative than the measured ones.", "threshold_shift_of_all_cells_V": {"mean": -0.31, "standard_error": 0.099, "cells": 124, "mean_from_the_stack_with_no_layer": -0.061}, "r2SCAN": {"vacuum_step_hafnia_less_silica_eV": -1.548, "slab_gap_eV": 4.07, "highest_filled_state_shares": {"O": 0.96, "Si": 0.0, "Hf": 0.04, "B": 0.0, "P": 0.0}, "lowest_empty_state_shares": {"O": 0.38, "Si": 0.0, "Hf": 0.62, "B": 0.0, "P": 0.0}, "threshold_shift_V": -0.092, "largest_force_left_eV_per_angstrom": 0.099, "dopants": {"B": {"effective_coordination_number": 2.97, "oxygen_bond_angstrom": 1.367, "share_of_its_oxygens_on_Si": 0.07, "share_of_its_oxygens_on_Hf": 0.5}, "P": {"effective_coordination_number": 3.87, "oxygen_bond_angstrom": 1.534, "share_of_its_oxygens_on_Si": 0.14, "share_of_its_oxygens_on_Hf": 0.29}}, "Si_O_Si_bridges": 46, "oxygens_on_one_Si": 4, "O_O_bonds": 0}, "HSE06_on_that_structure": {"vacuum_step_hafnia_less_silica_eV": -1.662, "slab_gap_eV": 5.138}, "structure_from_the_learned_potentials": {"cell_angstrom": [10.5, 10.5, 29.0], "elements": "O O Si O Si O Si O O O O Si O Si O O Si O O O O O O Si O O O O Si O O O Si Si Si O O Si O O Si O Si O O Si Si O O Si O Si Si O Si Si O O O O O O O O O O O Si O O Si Si O O Hf Hf O O O Hf Hf O O O O Hf Hf O Hf O Hf Hf O O O O O O O Hf Hf O O O O O O O O O Hf Hf O O O Hf Hf O O Hf O Hf O O O O Hf O Hf Hf O Hf Hf O O O O O Hf O Hf O O O B O O B O O B P O B O P O O O O O B O B O O", "tags": "0000110011101101010100000011000010000101101100111010111101000110010010101112212211121221222121112122111121111221121212222122211122211222121212211111111111111111111111", "positions_angstrom": [[2.664, 7.051, 7.432], [5.564, 3.476, 7.904], [6.219, 0.589, 6.934], [2.446, 10.055, 8.844], [4.594, 3.973, 11.809], [8.137, 9.279, 11.593], [6.163, 3.412, 6.403], [1.375, 8.033, 5.4], [7.03, 8.902, 13.992], [6.739, 6.479, 9.97], [8.489, 2.929, 10.394], [8.824, 4.387, 7.221], [5.14, 5.502, 11.814], [6.411, 1.604, 12.166], [7.292, 1.156, 8.046], [10.4, 5.051, 10.663], [5.41, 6.345, 5.91], [4.178, 7.022, 9.827], [6.736, 7.254, 5.6], [0.255, 9.489, 10.355], [0.376, 8.959, 7.651], [8.032, 5.595, 7.901], [9.531, 3.603, 8.462], [0.558, 3.048, 8.484], [3.46, 4.846, 8.482], [6.916, 9.828, 6.199], [5.456, 2.854, 12.605], [6.475, 1.519, 10.531], [0.179, 8.973, 6.053], [4.008, 6.889, 5.216], [3.392, 2.081, 8.504], [5.607, 4.732, 5.586], [9.976, 3.485, 10.891], [7.649, 8.38, 6.391], [3.836, 6.4, 8.359], [9.908, 4.815, 6.081], [5.872, 1.86, 5.937], [9.438, 10.134, 11.049], [5.21, 6.528, 7.508], [1.294, 7.397, 9.608], [9.421, 1.756, 13.167], [7.77, 8.082, 8.002], [5.438, 6.8, 10.864], [9.239, 7.127, 9.866], [9.162, 8.438, 5.754], [3.307, 0.58, 7.881], [7.941, 6.814, 8.968], [9.983, 0.496, 12.297], [10.036, 3.108, 12.461], [0.934, 4.253, 5.975], [3.038, 3.995, 12.381], [4.21, 3.451, 8.768], [7.775, 1.617, 9.583], [5.874, 0.113, 12.499], [1.149, 8.997, 9.086], [6.723, 9.217, 12.45], [0.987, 2.714, 5.354], [4.535, 3.443, 10.319], [1.383, 4.032, 7.505], [1.86, 5.415, 5.342], [4.829, 0.07, 7.63], [0.743, 2.798, 10.06], [8.887, 0.493, 9.811], [2.594, 0.757, 6.426], [7.766, 3.491, 6.422], [7.804, 1.796, 12.963], [0.278, 0.039, 5.546], [2.464, 6.873, 5.812], [5.746, 8.092, 11.776], [0.528, 1.597, 7.735], [0.135, 6.655, 10.525], [1.073, 1.298, 6.205], [4.73, 8.513, 19.308], [8.618, 4.51, 17.522], [9.271, 5.047, 19.362], [2.386, 8.732, 23.364], [0.916, 8.735, 21.97], [1.033, 0.823, 17.236], [8.886, 8.743, 21.763], [2.388, 1.73, 23.363], [9.272, 8.946, 19.407], [10.131, 0.159, 20.157], [6.032, 8.654, 17.079], [1.24, 10.483, 23.784], [10.028, 3.157, 20.09], [2.387, 5.228, 23.361], [10.304, 3.481, 22.248], [2.19, 2.964, 19.416], [7.64, 5.234, 23.348], [3.685, 6.981, 23.733], [5.05, 6.983, 22.258], [3.781, 1.651, 19.594], [3.684, 10.481, 23.739], [7.54, 3.772, 19.812], [7.862, 6.872, 15.704], [7.324, 0.442, 16.522], [8.887, 1.733, 21.766], [7.604, 10.344, 19.547], [0.919, 5.231, 21.965], [5.048, 10.482, 22.26], [2.389, 5.091, 19.762], [2.818, 8.036, 17.802], [5.066, 0.246, 20.248], [3.943, 5.374, 18.57], [3.632, 8.736, 21.778], [6.342, 5.421, 14.547], [9.42, 7.007, 19.941], [4.862, 3.361, 20.076], [4.377, 0.881, 17.885], [6.162, 8.734, 21.964], [5.051, 3.482, 22.257], [0.756, 1.551, 19.073], [0.675, 5.2, 18.853], [6.164, 1.731, 21.971], [5.4, 4.214, 16.527], [10.305, 6.983, 22.246], [2.722, 8.75, 19.799], [8.937, 6.986, 23.716], [6.494, 10.48, 23.782], [7.639, 8.734, 23.349], [8.89, 5.234, 21.763], [4.841, 7.122, 17.876], [1.24, 3.483, 23.784], [8.935, 10.485, 23.726], [3.636, 1.729, 21.777], [2.246, 0.275, 19.786], [9.828, 0.533, 16.386], [8.937, 9.199, 17.493], [7.642, 1.731, 23.354], [10.302, 10.485, 22.251], [3.684, 3.478, 23.733], [5.862, 10.21, 18.433], [8.235, 1.85, 19.754], [6.164, 5.234, 21.963], [6.495, 3.486, 23.779], [1.242, 6.98, 23.779], [2.226, 6.968, 20.377], [8.935, 3.484, 23.719], [7.632, 8.806, 15.84], [3.636, 5.228, 21.777], [5.934, 4.212, 18.6], [0.918, 1.734, 21.968], [6.496, 6.984, 23.777], [6.686, 2.054, 18.146], [0.875, 6.769, 13.288], [1.611, 3.738, 14.528], [1.021, 8.2, 16.296], [8.379, 3.957, 16.312], [2.065, 6.021, 13.442], [9.349, 1.624, 18.112], [0.129, 8.247, 15.271], [5.072, 5.21, 15.418], [0.423, 7.097, 12.057], [7.27, 1.754, 16.916], [0.808, 8.682, 18.687], [2.528, 4.551, 13.757], [4.0, 4.652, 14.446], [7.851, 2.696, 16.131], [8.5, 4.673, 15.141], [9.714, 9.264, 15.157], [9.847, 1.544, 14.703], [7.624, 5.708, 15.116], [4.565, 6.542, 15.92], [1.487, 8.288, 17.554], [6.423, 6.109, 18.586], [0.2, 7.246, 14.35]]}, "structure_after_r2SCAN": {"cell_angstrom": [10.5, 10.5, 29.0], "elements": "O O Si O Si O Si O O O O Si O Si O O Si O O O O O O Si O O O O Si O O O Si Si Si O O Si O O Si O Si O O Si Si O O Si O Si Si O Si Si O O O O O O O O O O O Si O O Si Si O O Hf Hf O O O Hf Hf O O O O Hf Hf O Hf O Hf Hf O O O O O O O Hf Hf O O O O O O O O O Hf Hf O O O Hf Hf O O Hf O Hf O O O O Hf O Hf Hf O Hf Hf O O O O O Hf O Hf O O O B O O B O O B P O B O P O O O O O B O B O O", "tags": "0000110011101101010100000011000010000101101100111010111101000110010010101112212211121221222121112122111121111221121212222122211122211222121212211111111111111111111111", "positions_angstrom": [[2.664, 7.051, 7.432], [5.564, 3.476, 7.904], [6.219, 0.589, 6.934], [2.446, 10.055, 8.844], [4.579, 3.997, 11.818], [8.169, 9.266, 11.675], [6.163, 3.412, 6.403], [1.375, 8.033, 5.4], [6.962, 8.899, 14.027], [6.741, 6.477, 9.962], [8.52, 2.88, 10.383], [8.824, 4.387, 7.221], [5.159, 5.512, 11.801], [6.403, 1.627, 12.162], [7.292, 1.156, 8.046], [10.392, 5.053, 10.621], [5.41, 6.345, 5.91], [4.181, 7.03, 9.825], [6.736, 7.254, 5.6], [0.263, 9.501, 10.368], [0.376, 8.959, 7.651], [8.032, 5.595, 7.901], [9.531, 3.603, 8.462], [0.558, 3.048, 8.484], [3.46, 4.846, 8.482], [6.916, 9.828, 6.199], [5.437, 2.869, 12.608], [6.46, 1.554, 10.527], [0.179, 8.973, 6.053], [4.008, 6.889, 5.216], [3.392, 2.081, 8.504], [5.607, 4.732, 5.586], [9.986, 3.49, 10.874], [7.649, 8.38, 6.391], [3.836, 6.4, 8.359], [9.908, 4.815, 6.081], [5.872, 1.86, 5.937], [9.44, 10.128, 11.072], [5.21, 6.528, 7.508], [1.29, 7.406, 9.598], [9.42, 1.808, 13.15], [7.77, 8.082, 8.002], [5.445, 6.81, 10.855], [9.235, 7.137, 9.866], [9.162, 8.438, 5.754], [3.307, 0.58, 7.881], [7.943, 6.814, 8.964], [9.986, 0.552, 12.275], [10.037, 3.159, 12.453], [0.934, 4.253, 5.975], [3.04, 4.085, 12.436], [4.21, 3.451, 8.768], [7.77, 1.589, 9.586], [5.894, 0.126, 12.494], [1.145, 9.007, 9.088], [6.723, 9.217, 12.472], [0.987, 2.714, 5.354], [4.486, 3.453, 10.333], [1.383, 4.032, 7.505], [1.86, 5.415, 5.342], [4.829, 0.07, 7.63], [0.758, 2.802, 10.057], [8.83, 0.419, 9.819], [2.594, 0.757, 6.426], [7.766, 3.491, 6.422], [7.799, 1.831, 12.952], [0.278, 0.039, 5.546], [2.464, 6.873, 5.812], [5.758, 8.103, 11.764], [0.528, 1.597, 7.735], [0.136, 6.655, 10.51], [1.073, 1.298, 6.205], [4.645, 8.668, 19.324], [8.372, 4.627, 17.59], [9.165, 5.212, 19.393], [2.306, 8.898, 23.365], [0.836, 8.901, 21.971], [0.984, 0.962, 17.254], [8.807, 8.909, 21.764], [2.308, 1.896, 23.364], [9.207, 9.116, 19.401], [10.04, 0.336, 20.16], [6.012, 8.767, 17.134], [1.161, 10.649, 23.785], [9.944, 3.31, 20.09], [2.307, 5.394, 23.362], [10.224, 3.647, 22.249], [2.115, 3.128, 19.417], [7.561, 5.399, 23.349], [3.605, 7.147, 23.734], [4.97, 7.148, 22.259], [3.715, 1.818, 19.597], [3.604, 10.647, 23.74], [7.45, 3.909, 19.897], [7.96, 7.028, 15.831], [7.23, 0.572, 16.52], [8.807, 1.898, 21.767], [7.532, 10.493, 19.539], [0.839, 5.397, 21.966], [4.968, 10.648, 22.261], [2.306, 5.251, 19.733], [2.745, 8.195, 17.807], [5.001, 0.416, 20.251], [3.851, 5.513, 18.531], [3.553, 8.902, 21.778], [6.41, 5.71, 14.56], [9.316, 7.175, 19.935], [4.794, 3.522, 20.066], [4.317, 1.04, 17.896], [6.082, 8.899, 21.965], [4.971, 3.647, 22.258], [0.687, 1.717, 19.079], [0.562, 5.352, 18.869], [6.085, 1.896, 21.972], [5.474, 4.451, 16.502], [10.226, 7.148, 22.247], [2.639, 8.915, 19.81], [8.858, 7.151, 23.717], [6.414, 10.646, 23.783], [7.56, 8.9, 23.35], [8.81, 5.4, 21.764], [4.753, 7.27, 17.899], [1.16, 3.648, 23.785], [8.856, 10.651, 23.727], [3.557, 1.895, 21.778], [2.169, 0.444, 19.81], [9.788, 0.683, 16.4], [8.907, 9.396, 17.494], [7.562, 1.897, 23.354], [10.222, 10.651, 22.252], [3.605, 3.644, 23.734], [5.78, 10.349, 18.447], [8.169, 1.999, 19.761], [6.085, 5.399, 21.964], [6.415, 3.652, 23.78], [1.163, 7.146, 23.78], [2.146, 7.122, 20.372], [8.855, 3.65, 23.72], [7.584, 8.951, 15.87], [3.556, 5.394, 21.778], [5.916, 4.371, 18.613], [0.838, 1.899, 21.969], [6.416, 7.15, 23.778], [6.642, 2.223, 18.128], [0.897, 6.876, 13.287], [1.742, 3.906, 14.671], [0.934, 8.331, 16.313], [8.287, 4.075, 16.348], [2.096, 6.15, 13.494], [9.29, 1.783, 18.114], [0.084, 8.404, 15.258], [5.133, 5.447, 15.4], [0.439, 7.08, 12.037], [7.216, 1.884, 16.908], [0.736, 8.841, 18.701], [2.597, 4.698, 13.812], [4.108, 4.862, 14.393], [7.847, 2.79, 16.113], [8.492, 4.81, 15.204], [9.656, 9.41, 15.148], [9.847, 1.639, 14.683], [7.682, 5.902, 15.191], [4.563, 6.748, 15.912], [1.41, 8.441, 17.561], [6.325, 6.279, 18.677], [0.214, 7.448, 14.295]]}, "run_times": ["melt and quench of 2 cells with the learned potential PET-MAD, 64 runs (166 atoms): 1,981 to 5,864 s each on 4 vCPUs (AMD EPYC, Intel Xeon).", "r²SCAN relaxation, 127 runs (166 atoms): 99 to 917 s each on 16 vCPUs (AMD EPYC, Intel Xeon).", "HSE06 single point, 4 runs (166 atoms): 399 to 1,049 s each on 16 vCPUs (AMD EPYC, Intel Xeon)."]}